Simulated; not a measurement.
{"property": "adsorption energy", "adsorbate": "SiMe3(NHSiMe3)", "adsorbate_name": "hexamethyldisilazane", "adsorbate_formula": "C6H19NSi2", "surface": "bare Mo(110)", "series": ["Adsorption of trimethylsilyl compounds, Me3SiX, on bare Mo(110), changing the group X", "Adsorption of SiMe3(NHSiMe3) on the close-packed faces of bare metals, changing the metal", "Adsorption of SiMe3(NHSiMe3) on the metals, nitrides and oxides that meet in selective deposition, changing the surface"], "definition": "The energy of the slab with one adsorbate, less those of the relaxed clean slab and the free adsorbate, so that a negative one means binding. It has no zero-point, thermal or spin–orbit term.", "method": "Plane-wave PAW DFT, with a dipole correction and Gaussian smearing of 0.2 eV, extrapolated to none. r²SCAN+rVV10 relaxed the slabs at a cutoff of 570 eV with a Γ-centred 3×3 mesh. rev-vdW-DF2 and vdW-DF2 each relaxed the lowest structure and its references again, with no search of its own (so a looser form may be lower in it) and with the slab scaled to its own lattice, at 510 eV (570 for vdW-DF2). The free adsorbate is in a box, at Γ with 0.01 eV of smearing, relaxed from a conformer that the learned potential OrbMol chose. The DFT code's cutoffs are the middle of a smooth edge, and its single points have its search for lower electronic states. The slab's runs have no spin.", "slab": "The slab was cut from the bulk crystal, with 4 atomic layers. The lowest 2 are held at the bulk's places. Its cell has 64 Mo, and one adsorbate on one side, which is 0.89 per nm².", "search": "The learned potential PET-MAD with D3 and another learned potential proposed poses from 240 starts and 72 further moves. DFT took a few steps in 10 trials, and went on to relax 5. The search was for the whole molecule, and didn't look for its reactions, whose products may lie much lower. Starts were put in contact, so a barrier may lie between the gas and a structure here.", "known_errors": "Against 16 measured energies of NH₃ and small organic molecules on Cu, Ag, Au and Pt, r²SCAN+rVV10 failed our check. It missed them by 0.22 eV on average (31% of their mean), always binding too strongly, and changes between like cases by 0.22 eV (42%). The other methods' errors in the energies were 11% in rev-vdW-DF2, 34% in vdW-DF2 and 55% in RPBE (4 cases). None of those adsorbates had Si. Against the RPA on its own structures, on Cu, Ru, Mo and TiN, r²SCAN+rVV10 bound molecules more strongly by 0.42 eV on average (44%, in 38 cases), and atoms and radicals by 0.45 eV (12%, in 17). rev-vdW-DF2 did so by 21% and 13%. In 70 random cases, two searches that were at least as thorough as this one differed by over 0.05 eV in five (by up to 1.2 eV, or about 50%), and in a sixth only one of them found a minimum with the molecule whole. So a lower structure is missed in a few per cent or more. In 25 cases, 1.3 to 2 times the area moved the energy by 0.02 eV on average (1%), and 0.19 at most. On ten metallic faces two more held layers moved CO's and O's energies by 0.06 eV on average (2%), and by 0.13 at most.", "adsorption_energy_eV": {"r²SCAN+rVV10": -1.08, "rev-vdW-DF2": -0.87, "vdW-DF2": -0.57}, "agreement": "The 3 functionals agree on the sign. They span 0.51 eV, or 47% of r²SCAN+rVV10's value.", "log10_of_the_desorption_rate_per_s": {"about": "Only an estimate, which takes the binding energy for the barrier. Its prefactor of 1e16 per second is assumed, and could be off by two or three powers of ten. Each 0.1 eV of error in the energy is about another, and r²SCAN+rVV10 mostly binds too strongly, so the true rate is probably higher, and may lie outside the range. A reaction may come first.", "150 °C": {"r²SCAN+rVV10": 3, "range_over_the_functionals": [3, 9]}, "300 °C": {"r²SCAN+rVV10": 7, "range_over_the_functionals": [7, 11]}}, "in_r²SCAN+rVV10": {"geometry": {"about": "A bond here is a distance within 0.4 Å of the sum of two covalent radii, or 0.3 Å with H.", "binding": "2 of its C are each bonded to 1 Mo of the surface; its N is bonded to 1 Mo of the surface.", "bonds_to_the_surface": {"adsorbate C (which had bonds to 3 H and 1 Si) to surface Mo": {"ang": [2.63, 2.69], "bond_index_ICOBI": [0.1, 0.09]}, "adsorbate N (which had bonds to 1 H and 2 Si) to surface Mo": {"ang": [2.62], "bond_index_ICOBI": [0.21]}}, "height_of_its_lowest_C_over_the_outermost_Mo_ang": 2.68, "its_most_changed_bonds_free_and_adsorbed_ang": {"Si–N": [[1.732, 1.79], [1.732, 1.788]], "C–H": [[1.092, 1.118], [1.092, 1.115], [1.093, 1.114], [1.093, 1.107]], "N–H": [[1.01, 1.029]]}, "angles_free_and_adsorbed_deg": {"at its bonded N": [[114.5, 114.5, 131.0], [107.1, 108.3, 114.9]]}, "largest_move_in_the_slab_but_for_H_ang": {"Mo": 0.15}, "shortest_distance_to_its_periodic_images_ang": 4.34}, "parts_of_the_energy_eV": {"straining_the_slab": 0.18, "straining_the_adsorbate": 0.45, "between_its_periodic_images_without_the_slab": -0.01, "joining_the_two_in_those_shapes": -1.7}, "rVV10's_term_within_the_whole_eV": -0.83, "bader_charges_e": {"net_on_the_adsorbate's_atoms": -0.17, "at_its_closest_bonds_before_and_after": {"adsorbate N (which had bonds to 1 H and 2 Si)": [-1.99, -1.95], "adsorbate C (which had bonds to 3 H and 1 Si)": [-0.73, -0.83], "surface Mo": [-0.07, 0.06]}}, "dipole_of_the_free_adsorbate_debye": 0.47, "work_function_clean_and_covered_eV": [4.74, 3.33], "d_band_centre_of_the_clean_site_from_the_fermi_level_eV": {"Mo": -0.22}, "other_relaxed_structures": [{"binding": "Its N is bonded to 1 Mo of the surface.", "closest_bonds": ["adsorbate N (which had bonds to 1 H and 2 Si) to surface Mo, 2.61 Å"], "energy_from_the_same_zero_eV": -0.97}, {"binding": "Its H is near enough to the surface's Mo for a long or partial bond.", "closest_bonds": ["adsorbate H (which had bonds to 1 C) to surface Mo, 2.21 Å"], "energy_from_the_same_zero_eV": -0.94}], "structure": {"about": "In Å, from the slab's nearest atom, with z along the outward normal.", "cell_ang": [[10.891, 0.0, 0.0], [-3.63, 10.268, 0.0], [0.0, 0.0, 31.0]], "adsorbate": ["Si -2.71 -3.75 3.66", "C -3.97 -2.93 4.75", "H -4.69 -2.39 4.14", "H -4.53 -3.69 5.32", "H -3.54 -2.23 5.47", "C -3.64 -4.99 2.63", "H -4.40 -4.48 1.99", "H -4.20 -5.70 3.25", "H -2.92 -5.61 2.05", "C -1.45 -4.78 4.58", "H -0.90 -4.25 5.36", "H -0.73 -5.22 3.88", "H -1.98 -5.60 5.06", "C -0.11 -0.07 2.69", "Si -0.51 -1.70 3.52", "C -0.93 -1.24 5.29", "C 1.01 -2.78 3.48", "N -1.88 -2.49 2.69", "H -0.97 0.36 2.14", "H 0.78 -0.20 2.03", "H 0.20 0.70 3.40", "H -1.75 -0.52 5.32", "H -1.19 -2.08 5.93", "H -0.05 -0.76 5.73", "H 1.90 -2.16 3.56", "H 1.09 -3.35 2.55", "H 1.03 -3.51 4.30", "H -2.58 -1.77 2.47"], "nearest_atoms_of_the_slab": ["Mo 0.00 0.00 0.00", "Mo -3.63 -5.16 0.00", "Mo -1.80 -2.60 0.08", "Mo 0.93 -2.60 -0.08", "Mo -4.55 -2.56 -0.09", "Mo -2.75 -0.01 -0.10", "Mo 2.75 -0.02 -0.08", "Mo -6.38 -5.15 -0.09", "Mo -0.89 -5.17 -0.09", "Mo -2.71 -7.75 -0.08", "Mo -0.92 2.57 -0.08", "Mo 1.82 -5.16 -0.06", "Mo 1.82 2.55 -0.08", "Mo 3.64 -2.59 -0.06"]}}, "as_the_other_functionals_relaxed_it": {"rev-vdW-DF2": {"lattice_longer_by_percent": 0.1, "bond_from_its_C_to_Mo_ang": 2.65}, "vdW-DF2": {"lattice_longer_by_percent": 2.7, "binding": "No atom of it is within bonding distance of the surface, and it has no ordinary hydrogen bond.", "distance_from_its_H_to_Mo_ang": 2.69}}, "orbital_levels_from_the_vacuum_eV": {"about": "An empty level within 1.2 eV of the vacuum is left out.", "r²SCAN+rVV10": {"free_adsorbate": {"highest_filled": -5.75}}}, "runs_below": "They are those on the slab with its adsorbate, and any that ran out of memory. The references' had like inputs, and are left out with their warnings. The first steps were stopped after six on purpose, which the DFT code can call a failure.", "run_times": ["run in the DFT code that needed more memory, 2 runs: 43 to 111 s each on 8 vCPUs (AMD EPYC).", "relaxations with a learned potential, and not DFT, 2 runs (92 atoms): 2 to 56 s each on one shared H100.", "anneals by molecular dynamics, and relaxations with a learned potential, and not DFT (92 atoms): 44 s on one shared H100.", "search for poses with the learned potential PET-MAD-S 1.6.0 and D3 (92 atoms): 952 s on 16 vCPUs (Intel Xeon).", "r²SCAN+rVV10 first steps from several poses in the DFT code, 3 runs (92 atoms): 1,409 to 2,496 s each on 8 vCPUs (AMD EPYC, Intel Xeon).", "r²SCAN+rVV10 relaxation, 5 runs (92 atoms): 164 to 2,314 s each on 8 vCPUs (AMD EPYC, Intel Xeon).", "r²SCAN+rVV10 single point, 4 runs (92 atoms): 171 to 327 s each on 16 vCPUs (AMD EPYC).", "rev-vdW-DF2 relaxation (92 atoms): 952 s on 8 vCPUs (AMD EPYC).", "rev-vdW-DF2 single point (92 atoms): 52 s on 16 vCPUs (AMD EPYC).", "vdW-DF2 relaxation (92 atoms): 530 s on 16 vCPUs (AMD EPYC).", "vdW-DF2 single point (92 atoms): 69 s on 16 vCPUs (AMD EPYC)."]}